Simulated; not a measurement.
{"material": "amorphous Hf₉₂Si₈ oxynitride with 16% N", "nominal_atomic_percent": {"Hf": 32.26, "N": 10.39, "O": 54.55, "Si": 2.81}, "how_its_cells_were_made": "The learned potential PET-MAD-S 1.6 cooled 6 melts of about 97 atoms (starting temperature 4300 to 4500 K) at 94 to 98 K/ps, with its pressure corrected to DFT's, to 45% of their starting temperature, and then to 300 K in a few ps. VASP, in r²SCAN+rVV10 without spin, then relaxed each glass's atoms and volume at 0 K. Springs kept the hot anions from pairing. So fast a quench leaves more disorder than a real glass has, and the composition may really crystallise or unmix.", "cell": "Number 5 of 6. One cell's values scatter about the glass's.", "atoms_in_the_cell": {"Hf": 31, "N": 10, "O": 53, "Si": 3}, "structure": {"method": "A learned potential's quench, last relaxed in r²SCAN+rVV10 by our DFT code.", "cubic_cell_side_angstrom": 10.696, "positions_angstrom": {"Hf": [[5.19, 9.85, 0.12], [7.16, 2.85, 8.94], [2.55, 1.49, 10.47], [2.51, 4.35, 1.93], [5.13, 10.43, 7.39], [1.83, 9.74, 8.22], [7.3, 8.76, 2.4], [3.6, 0.47, 4.51], [3.02, 5.62, 5.63], [2.12, 6.8, 10.5], [8.32, 6.19, 4.77], [0.24, 4.33, 4.96], [5.75, 6.29, 7.67], [10.43, 4.69, 10.23], [9.01, 9.15, 5.42], [10.44, 6.86, 2.26], [8.16, 7.1, 10.42], [7.78, 4.07, 1.32], [10.41, 9.61, 0.31], [10.03, 2.17, 8.21], [1.43, 8.48, 5.07], [6.61, 0.85, 3.36], [3.19, 8.11, 2.67], [5.41, 8.0, 5.05], [2.11, 2.01, 6.76], [3.42, 4.35, 8.88], [5.15, 2.95, 6.53], [10.66, 6.93, 7.53], [5.71, 3.83, 3.52], [0.22, 1.05, 3.66], [5.13, 6.47, 0.99]], "N": [[6.34, 10.43, 1.76], [9.0, 3.72, 9.09], [5.61, 4.17, 8.17], [1.01, 6.1, 5.98], [1.25, 10.54, 10.07], [9.03, 8.27, 1.44], [3.45, 7.43, 4.72], [1.02, 5.4, 1.07], [9.73, 2.42, 4.4], [4.02, 1.24, 6.35]], "O": [[5.34, 8.42, 6.99], [2.49, 9.86, 3.41], [9.62, 3.24, 1.22], [8.61, 0.91, 9.16], [6.46, 8.09, 0.56], [8.14, 10.37, 3.91], [2.64, 9.73, 6.19], [4.68, 4.39, 5.07], [5.33, 7.69, 2.83], [9.15, 5.66, 0.9], [6.77, 2.87, 0.1], [8.59, 2.06, 6.87], [8.99, 9.1, 9.54], [9.75, 7.7, 4.15], [0.21, 8.78, 6.78], [9.9, 5.32, 3.58], [8.93, 7.18, 6.49], [1.84, 1.6, 4.72], [2.02, 4.38, 3.99], [5.38, 10.09, 4.74], [3.73, 6.11, 7.45], [10.17, 0.61, 1.55], [0.47, 2.44, 10.15], [6.13, 1.51, 7.73], [7.2, 5.18, 3.18], [3.84, 8.39, 0.64], [3.79, 10.11, 8.8], [4.05, 0.66, 0.63], [0.02, 10.06, 4.62], [3.12, 3.78, 6.84], [7.07, 7.07, 8.8], [0.79, 0.75, 7.59], [1.5, 7.85, 8.8], [9.86, 6.46, 9.35], [4.75, 1.86, 3.6], [3.04, 3.52, 0.15], [8.06, 9.9, 7.09], [3.14, 6.33, 1.72], [0.46, 3.26, 6.8], [1.37, 7.51, 3.27], [4.69, 4.58, 2.03], [1.35, 2.23, 1.9], [0.93, 8.11, 0.84], [7.37, 8.08, 4.39], [7.16, 2.61, 2.63], [6.36, 6.26, 5.79], [4.06, 6.04, 10.01], [6.78, 5.57, 0.35], [1.53, 5.21, 9.14], [6.84, 2.74, 5.18], [6.45, 10.04, 9.15], [8.8, 4.46, 5.77], [2.95, 2.24, 8.69]], "Si": [[8.48, 2.86, 5.48], [10.67, 2.08, 0.98], [8.04, 10.15, 8.69]]}}, "density": {"method": "The volume that VASP's r²SCAN+rVV10 gave after the learned potential's quench.", "known_error": "It was 4% from the measured density (root mean square) in 45 oxide glasses and dense films.", "g_per_cm3": 8.96}, "thermal_conductivity": {"method": "Calculated by the harmonic theory of Allen and Feldman, in r²SCAN+rVV10 without spin, by our plane-wave PAW DFT code. That relaxed the cell's atoms again at its volume, to 0.003 eV/Å, and found its force constants by perturbation theory, at 500 eV and Γ. They were interpolated to 4×4×4 wavevectors, with the long-ranged forces of the Born charges. A mode's diffusivity sums its couplings to the others by the heat flux, and we gave that sum's delta function a Gaussian's standard deviation of 1.2 meV, which is four spacings of the lower half of the modes. The modes have Bose–Einstein statistics, and the structure is frozen at every temperature. Anharmonicity, the long free paths of sound waves, any electrons' heat and a film's interfaces are left out.", "known_error": "It usually reads low, and it failed its check on films. For about 55 bulk oxide glasses at room temperature, it gave a median 0.8 of the measured value, and 0.65 to 1.1 for eight in ten. About a quarter of those were measured as diffusivities, which we multiplied by our own heat capacities. For 19 oxide and nitride films the median was 0.8 too, but that range was 0.5 to 1.6, and it predicted the changes between one laboratory's films no better than assuming none. In–Zn and In–Ga–Zn oxides read 0.45 to 0.75, and no oxide of Hf or Zr could be checked. Other temperatures are nearly unchecked, and the cold values can be much lower still, as Si₃N₄'s was at 100 K.", "at_300_k_w_per_m_k": 0.768, "along_x_y_and_z_at_300_k_w_per_m_k": [0.818, 0.747, 0.737], "by_temperature_w_per_m_k": {"100 K": 0.385, "150 K": 0.522, "200 K": 0.629, "250 K": 0.709, "300 K": 0.768, "400 K": 0.842, "500 K": 0.885, "600 K": 0.911}}, "dielectric_response": {"method": "Perturbation theory in r²SCAN+rVV10 by our DFT code, on a shifted 2×2×2 mesh, with the ions' part from the harmonic modes at Γ. One soft mode can dominate that part in a cell.", "known_error": "These weren't themselves checked against measurements. In 356 oxide cells both constants were a median 2% above those of a method in VASP, whose static constant erred by about 25% against measured oxides. That one was 1.6 to 1.8 times too high for five of nine films with much La or Zr, and only 0.4 to 0.6 of the four highest measured constants, those of Nb₂O₅, SrTa₂O₆, LaLuO₃ and a bismuth borate.", "electronic_dielectric_constant": 4.64, "static_dielectric_constant": 19.5, "mean_born_charges_e": {"Hf": 4.89, "N": -3.11, "O": -2.48, "Si": 3.65}}, "run_times": ["r²SCAN+rVV10 relaxation, perturbation theory with a field and Allen–Feldman sums in our DFT code (97 atoms): 824 s on 16 vCPUs (AMD EPYC)."]}